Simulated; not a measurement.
{"formula": "SrAuAl2", "space_group": "Cmcm", "property": "electric field gradients and quadrupole couplings", "method": {"name": "r²SCAN", "program": "dft", "known_error": "These runs use's own PAW data, which differ from the ground state's."}, "notes": ["The gradients are for atoms at rest. Vzz is the tensor's principal value of largest size. A coupling is the size of eQVzz/h, for the isotope's tabulated quadrupole moment Q (Stone, IAEA, INDC(NDS)-0833, 2021). A site's number counts its element's sites in the structure's order.", "Spin–orbit coupling is left out, which can move the gradients at and beside Au. In our tests it moved some heavy elements' by next to nothing, and Bi's in Bi₂Se₃ by over half."], "caution": "The crystal's structure or ground state is in some doubt; see the notes after the results.", "values": {"sites": {"Sr1": {"Vzz_1e21_V_per_m2": -4.44, "asymmetry": 0.66, "isotope": "87Sr", "quadrupole_coupling_size_MHz": 32.8, "highest_NQR_line_MHz": 5.27}, "Sr2": {"Vzz_1e21_V_per_m2": 3.56, "asymmetry": 0.46, "isotope": "87Sr", "quadrupole_coupling_size_MHz": 26.3, "highest_NQR_line_MHz": 4.3}, "Au": {"Vzz_1e21_V_per_m2": 18.6, "asymmetry": 0.78, "Vzz_axis": "towards a neighbouring Al", "isotope": "197Au", "quadrupole_coupling_size_MHz": 246, "highest_NQR_line_MHz": 135}, "Al1": {"Vzz_1e21_V_per_m2": 2.52, "asymmetry": 0.71, "isotope": "27Al", "quadrupole_coupling_size_MHz": 8.94, "highest_NQR_line_MHz": 2.48}, "Al2": {"Vzz_1e21_V_per_m2": 2.03, "asymmetry": 0.37, "isotope": "27Al", "quadrupole_coupling_size_MHz": 7.19, "highest_NQR_line_MHz": 2.1}, "Al3": {"Vzz_1e21_V_per_m2": 2.14, "asymmetry": 0.41, "isotope": "27Al", "quadrupole_coupling_size_MHz": 7.6, "highest_NQR_line_MHz": 2.21}}}, "structure": {"cell": {"a": 4.535, "b": 16.813, "c": 9.486}, "sites": [["Sr", "4a", 0, 0, 0], ["Sr", "4c", 0, 0.1971, 0.25], ["Au", "8f", 0, 0.3514, 0.513], ["Al", "4c", 0, 0.398, 0.25], ["Al", "4c", 0, 0.5619, 0.25], ["Al", "8f", 0, 0.1923, 0.6047]], "relaxed_in": "r²SCAN", "starting_structure": "a calculated one from the Alexandria database"}, "ground_state": {"method": "r²SCAN", "program": "dft", "energy_above_hull_meV_per_atom": 66, "magnetic_order": "none"}, "notes_on_the_results": {"notes": ["By Löwdin's projections in the DFT code, Au's d orbitals hold 9.56 electrons, and dxy + dx²−y² − (dxz + dyz)/2 − dz² is −0.04, with z along the axis of Vzz. These counts move charge from anions to cations, so they compare only between sites with like neighbours, and to about 0.03 electron. A positive imbalance makes Vzz more positive, but uneven p orbitals, which aren't counted, often outweigh it.", "The gradient at Au is less sure than the known error says. Those of linear gold(I) were 11 to 38% too small, and those of square-planar gold(III) up to 1.9 mm/s off, most of all where the measured one is near zero.", "At Sr1, Sr2, Al1, Al2 and Al3, a coarser mesh of k-points may change the gradient by up to a quarter, or by 0.04 × 10²¹ V/m² where it is small.", "The remaining notes are on the crystal's structure and ground state.", "Another structure of this formula, one from Alexandria in space group Cmcm too but with its atoms arranged differently, lies 51 meV per atom below the crystal."]}, "run_times": {"this_property": ["r²SCAN single point with electric field gradients (16 atoms, 540 k-points): 2.8 min on 4 vCPUs (Intel Xeon).", "r²SCAN single point with electric field gradients on a coarser k-mesh as a check (16 atoms, 270 k-points): 66 s on 4 vCPUs (Intel Xeon).", "r²SCAN single point (16 atoms, 270 k-points): 20 s on 16 vCPUs (AMD EPYC).", "Together these used 21 vCPU-minutes."]}}